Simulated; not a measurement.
{"formula": "SrFe12O19", "space_group": "P6_3/mmc", "property": "the electronic and static permittivities, Born charges and optical vibrations at Γ", "method": {"name": "the dielectric response, starting from the crystal as relaxed in HSEsol", "program": "our DFT code", "as_run": ["Our DFT code calculated the response to a field and the vibrations at Γ by perturbation theory in HSEsol, for the relaxed crystal, in its magnetic order. The force constants come from a coarser k-mesh than usual, on which soft polar vibrations come out too soft."], "in_general": "Perturbation theory gives the electronic permittivity and, except in most magnets, the Born charges. Where it can't take the ground state's functional, another stands in. Harmonic vibrations give the ions' part. Against measurements, r²SCAN's electronic permittivity was typically 5% off (HSE06's 2%), at worst 31% high or 66% low, and the top frequency 3%. Across 120 crystals, r²SCAN's static permittivity was typically 4% off below 20, and 21% above. Our DFT code gives the electrons' response and force constants. A repeat uses VASP. Our own scripts take slopes where runs give only forces or Berry phases, impose symmetry and sum rules, find the modes, and apply Gonze and Lee's formulas."}, "caution": "Some of these results are doubtful; see the notes after them.", "values": {"electronic_permittivity": null, "static_permittivity": null, "refractive_index": null, "birefringence": null, "lowest_optical_vibration_at_Γ_in_cm⁻¹": null, "highest_vibration_at_Γ_without_the_longitudinal_shift_in_cm⁻¹": null, "highest_vibration_at_Γ_with_the_longitudinal_shift_in_cm⁻¹": null}, "structure": {"cell": {"a": 5.832, "c": 22.793}, "sites": [["Sr", "2c", "1/3", "2/3", 0.25], ["Fe", "2a", 0, 0, 0], ["Fe", "2b", 0, 0, 0.25], ["Fe", "4f", "1/3", "2/3", 0.5271], ["Fe", "4f", "1/3", "2/3", 0.6909], ["Fe", "12k", 0.1689, 0.3378, 0.1093], ["O", "4e", 0, 0, 0.1519], ["O", "4f", "1/3", "2/3", 0.0552], ["O", "6h", 0.8183, 0.6366, 0.25], ["O", "12k", 0.1571, 0.3142, 0.5524], ["O", "12k", 0.496, 0.992, 0.1512]], "relaxed_in": "HSEsol", "starting_structure": "a measured one from the Crystallography Open Database"}, "notes_on_the_results": {"notes": ["Our DFT code calculated the response to a field and the vibrations at Γ by perturbation theory in HSEsol, for the relaxed crystal, in its magnetic order. The force constants come from a coarser k-mesh than usual, on which soft polar vibrations come out too soft.", "This tool's values are printed only as calculated, and are too unsure to count as results. It has a soft vibration that may be polar, which may need a finer k-mesh than is used for a cell of this size.", "Electronic permittivity ε∞, with the ions held: 5.87 in the plane of a and b and 5.22 along c, with a mean of 5.66. Well below the gap and above the vibrations, the mean gives a refractive index of 2.378, and the birefringence is 0.138, with the lower index for a field along c.", "Born charges in e, as means over directions, with their range over an element's sites: Sr +2.68, Fe +3.29 to +4.49, O −2.71 to −2.29.", "Static permittivity, with the ions free and the cell held: 24.0 in the plane of a and b and 33.9 along c, with a mean of 27.3. Of the 21.7 that the ions add to the mean, 4.03 comes from the vibration at 50 cm⁻¹ (kinetic energy 78% Fe and 20% Sr), 3.89 from that at 60 cm⁻¹ (86% Sr) and 2.92 from that at 286 cm⁻¹ (84% O and 16% Fe). The polar vibrations' mean frequency, weighted by what each adds and taken over inverse squares, is 86 cm⁻¹.", "Optical vibrations at Γ, without the longitudinal shift, run from 49 to 762 cm⁻¹, and number 189. The lowest one's kinetic energy is 70% Fe and 30% O, and the highest one's 99% O. With the field that a long polar wave brings, the polar vibrations reach 733 cm⁻¹ at most, so the highest frequency is still the 762 of one that isn't polar."], "on_the_method": {"caveats": ["This tool's values are printed only as calculated, and are too unsure to count as results. It has a soft vibration that may be polar, which may need a finer k-mesh than is used for a cell of this size."]}}, "run_times": {"this_calculation": ["Our DFT code, HSEsol DFPT Γ-point phonons with their ground state (64 atoms, 9 k-points, spin-polarised): 2.0 h on 32 vCPUs (AMD EPYC).", "Our DFT code, HSEsol single point (64 atoms, 16 k-points, spin-polarised): 18 min on 16 vCPUs (Intel Xeon).", "Our DFT code, HSEsol DFPT permittivity and Born charges with their ground state (64 atoms, 16 k-points, spin-polarised): 70 min on 32 vCPUs (AMD EPYC).", "Together these used 105 vCPU-hours."]}}